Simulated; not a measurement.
{"formula": "Sc4Bi2SbAs", "space_group": "P2/m", "property": "Mössbauer parameters", "of": {"nucleus": "121Sb"}, "method": {"name": "r²SCAN+rVV10", "program": "dft", "known_error": "In our tests its isomer shifts missed 16 measured ones by 0.5 mm/s on average, and its quadrupole couplings missed 83 measured ones of various elements, three of them Sb's, by 10% in the median."}, "notes": ["The parameters are for atoms at rest. Velocities are for the γ ray of 37.13 keV. The coupling is eQVzz, for the ground level's tabulated quadrupole moment Q of −543 mb (Stone, IAEA, INDC(NDS)-0833, 2021).", "The isomer shift is against InSb, from the density at the nucleus by a straight line that is fitted to the measured shifts of 16 sites. In our tests that line put InSb itself at +0.47 mm/s, and not at zero. How well it ranks similar crystals hasn't been tested.", "Spin–orbit coupling is left out, which can move the gradients at and beside Bi and Sb. In our tests it moved some heavy elements' by next to nothing, and Bi's in Bi₂Se₃ by over half."], "caution": "Some of these results are doubtful; see the notes after them.", "values": {"sites": {"Sb": {"isomer_shift_mm_per_s": 1.37, "quadrupole_coupling_mm_per_s": 0.11, "Vzz_1e21_V_per_m2": -0.25, "asymmetry": 0.09, "Vzz_axis": "towards a neighbouring Sc"}}}, "structure": {"cell": {"a": 7.12, "b": 4.097, "c": 7.163, "beta": 109.25}, "sites": [["Sc", "2m", 0.2559, 0, 0.7356], ["Sc", "2n", 0.2664, 0.5, 0.2704], ["Bi", "1a", 0, 0, 0], ["Bi", "1e", 0.5, 0.5, 0], ["Sb", "1f", 0, 0.5, 0.5], ["As", "1g", 0.5, 0, 0.5]], "relaxed_in": "r²SCAN+rVV10", "starting_structure": "a calculated one from the Alexandria database"}, "ground_state": {"method": "r²SCAN+rVV10", "program": "dft", "energy_above_hull_meV_per_atom": 32, "magnetic_order": "none"}, "notes_on_the_results": {"notes": ["At Sb, a coarser mesh of k-points changes the quadrupole coupling by 0.02 mm/s.", "By Löwdin's projections, Sb's valence shell holds 1.59 s and 4.09 p electrons, of which the p orbital along the axis of Vzz holds 1.37 electrons, and the two across it 1.36 each on average. These counts move charge from anions to cations, so they compare only between sites with like neighbours, and to about 0.03 electron. In our tests an imbalance of under 0.2 electron followed the gradient poorly. In a few test crystals an s electron was worth about −19 mm/s of shift, and a p electron +1."]}, "run_times": {"this_property": ["r²SCAN+rVV10 single point with electric field gradients, 2 runs (8 atoms): 23 s (960 k-points) and 36 s (1,920 k-points) on 16 vCPUs (AMD EPYC).", "r²SCAN+rVV10 single point (8 atoms, 420 k-points): 15 s on 16 vCPUs (AMD EPYC).", "Together these used 20 vCPU-minutes."]}}